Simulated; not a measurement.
{"formula": "NaTcF5", "space_group": "C2/c", "property": "band gap", "method": {"name": "HSE06, without phonons or spin–orbit coupling", "program": "dft", "known_error": "In our one test on a magnet of a 4d or 5d metal HSE06's gap was about 2 eV wider than the measured one, and in 44 magnetic insulators of 3d metals it missed by 0.7 eV on average."}, "notes": ["Excitations within a partly filled d shell can absorb light far below this gap.", "Coordinates of k are in the reciprocal axes of the conventional cell.", "The remaining notes are on the crystal's structure and ground state.", "r²SCAN can choose the wrong magnetic order, or give one to a crystal that really has none."], "values": {"band_gap_eV": 3.5, "gap_type": "indirect, but nearly direct", "valence_top_at": "zone-boundary point k = (1, 0, −0.5)", "conduction_bottom_at": "Γ", "least_direct_gap_eV": 3.51, "least_direct_gap_at": "zone-boundary point k = (1, 0, 0)"}, "structure": {"cell": {"a": 9.079, "b": 6.619, "c": 7.741, "beta": 115.23}, "sites": [["Na", "4e", 0, 0.4755, 0.25], ["Tc", "4a", 0, 0, 0], ["F", "4e", 0, 0.0711, 0.25], ["F", "8f", 0.0215, 0.2858, 0.9733], ["F", "8f", 0.2308, 0.0321, 0.6218]], "relaxed_in": "r²SCAN", "starting_structure": "a calculated one from the Alexandria database"}, "ground_state": {"method": "r²SCAN", "program": "dft", "energy_above_hull_meV_per_atom": 14, "band_gap_eV": 1.9, "magnetic_order": "antiferromagnetic"}, "run_times": {"this_property": ["HSE06 single point with band energies (14 atoms, 45 k-points, bands at 5 k-points, spin-polarised): 20 s on 16 vCPUs (AMD EPYC)."]}}